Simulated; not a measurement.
{"formula": "Bi2P4O13", "space_group": "C2/c", "property": "point defect", "of": {"defect": "F on O's site", "site": ["O", "8f", 0.112, 0.4926, 0.3935]}, "method": {"name": "DD-RSH-CAM supercell at one k-point, with the atoms held where r²SCAN left them after a search in PBEsol, and corrected for its size", "program": "VASP 6.6.1, with our DFT code for the band gap and the permittivities, and pydefect 0.10.1 for the correction", "known_error": "Seventeen donors' levels were 0.19 eV from measured ones on average, but the six deeper than 0.1 eV were 0.4 off and the worst 1.7."}, "notes": ["A charge more negative than −1 would be unusual for this defect, and isn't counted. Its last electrons may be trapped on the host's atoms beside it.", "Only the nearest neighbours are listed, so longer bonds may be left out.", "In our tests on nine oxides of Zn, Cd or main-group metals, DD-RSH-CAM's gap was always wider than the measured one, by 0.7 eV on average. So this gap may be too wide, and levels may lie nearer one edge or both than is given.", "The remaining notes are on the crystal's structure and ground state.", "With spin–orbit coupling a gap in r²SCAN is usually too narrow, so it needn't be nearer the real one than the gap without."], "caution": "Some of these results are doubtful; see the notes after them.", "values": {"host_band_gap_eV": 8.21, "stable_charges": [1, 0, -1], "further_charges_may_be_stable": true, "transition_levels": [{"charges": "+1/0", "above_valence_band_eV": 5.6, "below_conduction_band_eV": 2.6}, {"charges": "0/-1", "above_valence_band_eV": 5.86, "below_conduction_band_eV": 2.34}]}, "structure": {"cell": {"a": 12.035, "b": 6.906, "c": 13.291, "beta": 106.4}, "sites": [["Bi", "8f", 0.1963, -0.0003, 0.0597], ["P", "8f", 0.0105, 0.3569, 0.3632], ["P", "8f", 0.2303, 0.4942, 0.1592], ["O", "4e", 0, 0.267, 0.25], ["O", "8f", 0.0018, 0.1941, 0.4343], ["O", "8f", 0.0966, 0.4994, 0.1569], ["O", "8f", 0.112, 0.4926, 0.3935], ["O", "8f", 0.1999, 0.0061, 0.7272], ["O", "8f", 0.2476, 0.1802, 0.9025], ["O", "8f", 0.249, 0.3276, 0.5988]], "relaxed_in": "r²SCAN", "starting_structure": "a measured one from the Crystallography Open Database"}, "ground_state": {"method": "r²SCAN", "program": "our DFT code", "energy_above_hull_meV_per_atom": 0, "magnetic_order": "none"}, "notes_on_the_results": {"notes": ["Charges from +1 to −3 were calculated, in a supercell of 114 atoms whose images lie 12.0 Å apart. There, at one mean-value k-point, away from Γ, VASP relaxed 20 defect structures with PBEsol, and then, with r²SCAN, the best at each charge that the defect held. A relaxation stops, often at its first step in the second functional, once it is predicted to gain under 4 meV more in the first or 8 meV in the second, and that gain is counted. One that runs out of steps may have up to 50 meV left. The size correction (after Kumagai and Oba) uses a static permittivity of 10.0 to 17.5 by axis. Of three sites it is on the one that is lowest at a charge of +1, by 0.06 and 1.31 eV in PBEsol. Its other charges were started only there, and on another site its levels may differ. Of the seven sites that O has, only three were calculated.", "VASP then ran DD-RSH-CAM on five of the defect's structures and on the perfect cell, with the atoms held. Those are the states that were stable in r²SCAN or might become so, and the hybrid hasn't tested any other charge. The valence-band top is the perfect cell's highest level, moved by r²SCAN's step from its k-point to the true top, and the gap of 8.2 eV is DD-RSH-CAM's by our DFT code. These values leave out spin–orbit coupling, which narrows the ground state's gap by 1.00 eV. DD-RSH-CAM's share of exact exchange falls from 100% at short range to 32% at long range, which is the inverse of the crystal's electronic permittivity, and is half way between at 0.4 Å.", "The study in r²SCAN has these doubts. At a charge of −3, but for the move of the conduction-band bottom to HSE06's, electrons are bound hardly more deeply than in the perfect crystal, if at all, and may lie on the host. So that charge isn't counted. Whether a charge more negative than −1 is stable isn't known, since that turns on an energy that this method can't give. The hybrid ran only on its structures, so a level beside a charge of −3 isn't settled here either.", "As the Fermi level rises through the gap, the defect's charge seems to go from +1 to 0, then −1, then −3. (+1/0) lies 5.60 eV above the valence-band top and 2.60 eV below the conduction-band bottom. (0/−1) lies 5.86 eV above the valence-band top and 2.34 eV below the conduction-band bottom. (−1/−3) isn't settled, and came out 6.65 eV above the valence-band top and 1.56 eV below the conduction-band bottom. It takes more than one electron at once, but there the charge −2 lies 0.07 eV higher, so near that a negative U isn't shown.", "Counting from the valence-band top, the study from r²SCAN's energies, in HSE06's gap of 6.3 eV, has (+1/−1) at 4.12 eV; (−1/−3) at 5.36 eV. That puts (+1/−1) 2.21 eV and (−1/−3) 0.97 eV below HSE06's conduction-band bottom. Not all of that study's levels are settled.", "At a charge of +1, it has 1 P at 1.56 Å, where O had 1 P at 1.50 Å and 1 Bi at 2.21 Å (of which 1 Bi is now 2.68 Å away). At a charge of 0, with one unpaired electron and 89% of the atoms' spin on one Bi, it has 1 P at 1.54 Å, where O had 1 P at 1.50 Å and 1 Bi at 2.21 Å (of which 1 Bi is now 3.12 Å away), and one Bi atom has moved 0.9 Å away from the defect's site. At a charge of −1, it has 2 Bi at 2.24 to 2.45 Å and 3 O at 2.46 to 2.63 Å, where O had 1 P at 1.50 Å and 1 Bi at 2.21 Å (of which 1 P is now 2.86 Å away), and lies 1.7 Å off the site, and one Bi atom has moved 0.7 Å towards the defect's site. At a charge of −3, it has 2 Bi at 2.27 to 2.37 Å and 3 O at 2.55 to 2.64 Å, where O had 1 P at 1.50 Å and 1 Bi at 2.21 Å (of which 1 P is now 3.06 Å away), and lies 1.8 Å off the site, and one Bi atom has moved 1.1 Å towards the defect's site.", "At a charge of 0, DD-RSH-CAM leaves a force of 1.6 eV/Å, net of any in the perfect cell, on an atom, so that state might gain up to some tenths of an eV by relaxing.", "The remaining notes are on the crystal's structure and ground state.", "Without spin–orbit coupling, a wide gap in r²SCAN of an oxide of Bi is typically within about 10% of the measured edge of absorption."]}, "run_times": {"this_property": ["Our DFT code, r²SCAN DFPT permittivity and Born charges with their ground state (38 atoms, 24 k-points, further k-points of its own for the field's response): 39 s on 16 vCPUs (AMD EPYC).", "Our DFT code, RPA@r²SCAN dielectric matrix at one q-point with its ground state (38 atoms, 3 k-points, 2,210 empty bands, 100 eV screening cutoff): 2.3 min on 16 vCPUs (Intel Xeon).", "Our DFT code, DD-RSH-CAM single point (38 atoms, 15 k-points): 1.8 min on 16 vCPUs (AMD EPYC 9R45).", "Our DFT code, DD-RSH-CAM's screened stand-in single point with band energies (38 atoms, 15 k-points, bands at 5 k-points): 5.7 min on 16 vCPUs (AMD EPYC).", "Our DFT code, r²SCAN single point (38 atoms, 24 k-points): 23 s on 4 vCPUs (AMD EPYC).", "Our DFT code, r²SCAN single point (38 atoms, 72 k-points): 15 s on 16 vCPUs (AMD EPYC).", "Our DFT code, HSE06 single point with band energies (38 atoms, 15 k-points, bands at 5 k-points): 4.8 min on 16 vCPUs (AMD EPYC).", "Our DFT code, r²SCAN single point with band energies (38 atoms, 50 k-points, bands at 4 k-points): 34 s on 4 vCPUs (Intel Xeon 6975P-C).", "Our DFT code, r²SCAN DFPT Γ-point phonons, permittivity and Born charges with their ground state (38 atoms, 24 k-points, further k-points of its own for the field's response): 2.4 min on 16 vCPUs (AMD EPYC).", "pydefect, finite-size charge corrections, 25 runs: 2 to 3 s each on 4 vCPUs, summing to 61 s.", "Its runs, timed or not, include those on the perfect crystal, and the semilocal search for the defect's structures."]}}